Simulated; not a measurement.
{"formula": "HgNpGeI6", "space_group": "P312", "property": "orbital make-up of the electronic states", "method": {"name": "r²SCAN+rVV10, with Löwdin's projections of the states", "program": "our DFT code", "known_error": "In our tests on 61 crystals, our DFT code and VASP agreed within 0.05 eV on a centre and 1 point on a share nine times in ten, but another choice of orbitals often changes a share by 10 to 60% of itself, and typically moves a centre by 0.1 eV, or by 0.3 for an early metal's d and 0.7 for a metal's p."}, "notes": ["Our DFT code projects the states on free atoms' orbitals, made orthogonal by Löwdin's method, and our own script averages over energy, so counts and shares are approximate.", "A shell's centre is the mean energy of the middle 80% of its filled states, over all its element's atoms, and its marks are the means around their 10% and 90% points. Its count includes its share of the bonds, so a formally empty shell has one too.", "Energies are from the valence-band top, and states are counted down to −12 eV, or −17 for Hg 5d, Np 6d, Ge 4s, Ge 4p and I 5p. A shell may have gaps between its marks, so its centre is a mean and needn't be a level. Weight in a distant band can pull a mark far out, and the centre too.", "In reality the 5f states of Np are much changed by spin–orbit coupling and by correlation, which are left out, so their figures are only a rough guide.", "The shares of the highest filled and the lowest empty state are means over any states that are degenerate with them. Those within 0.3 eV can differ, since a flatter band nearby can outweigh that state.", "The d shell of Np is wide enough to take in part of the neighbours' states, so its weight in the filled states can be too high.", "These states are calculated without spin–orbit coupling, which would split Hg 5d and I 5p.", "The remaining notes are on the crystal's structure and ground state.", "A partly filled 5f shell has several states in r²SCAN, and a calculation can end in one that is up to 0.1 eV per atom above the lowest, with another gap and another ranking of the magnetic orders.", "The ground state's moments on neptunium are the spins alone, without the orbital moments that spin–orbit coupling brings. The real moments on neptunium, and their order, may be quite different, or they may vanish.", "r²SCAN puts the filled 5f levels of neptunium too high and the empty ones too low, so the real gap may be much wider than r²SCAN's, as it was by 1.5 to 2 eV in our tests of three dioxides.", "r²SCAN+rVV10 can choose the wrong magnetic order, or give one to a crystal that really has none."], "caution": "Some of these results are doubtful; see the notes after them.", "values": {"filled_shells": {"Hg 5d": {"electrons_per_atom": 10.0, "centre_eV": -5.16, "lower_mark_eV": -5.3, "upper_mark_eV": -5.0}, "Np 6d": {"electrons_per_atom": 2.3, "centre_eV": null, "lower_mark_eV": null, "upper_mark_eV": -1.8}, "Np 5f": {"electrons_per_atom": 4.0, "centre_eV": -1.71, "lower_mark_eV": -2.4, "upper_mark_eV": -1.0}, "Ge 4s": {"electrons_per_atom": 2.0, "centre_eV": -7.14, "lower_mark_eV": -10.2, "upper_mark_eV": -1.2}, "Ge 4p": {"electrons_per_atom": 1.9, "centre_eV": null, "lower_mark_eV": null, "upper_mark_eV": -2.4}, "I 5p": {"electrons_per_atom": 5.1, "centre_eV": -2.61, "lower_mark_eV": -4.0, "upper_mark_eV": -1.5}}, "shares_within_0.3_eV_of_the_valence_band_top_percent": {"I 5p": 30, "Np 5f": 14, "Np 6d": 4, "Ge 4s": 3, "Ge 4p": 2, "the rest": 48}, "shares_within_0.3_eV_of_the_conduction_band_bottom_percent": {"Np 5f": 77, "I 5p": 18, "Ge 4p": 1, "the rest": 4}, "shares_of_the_highest_filled_state_percent": {"I 5p": 37, "Ge 4s": 7, "Np 6d": 6, "Np 5f": 5, "the rest": 46}, "shares_of_the_lowest_empty_state_percent": {"Np 5f": 80, "I 5p": 16, "the rest": 3}}, "structure": {"cell": {"a": 7.63, "c": 7.777}, "sites": [["Hg", "1a", 0, 0, 0], ["Np", "1d", "1/3", "2/3", 0.5], ["Ge", "1f", "2/3", "1/3", 0.5], ["I", "6l", -0.002, 0.357, 0.7216]], "relaxed_in": "r²SCAN+rVV10", "starting_structure": "a calculated one from the Alexandria database"}, "ground_state": {"method": "r²SCAN+rVV10", "program": "our DFT code", "energy_above_hull_meV_per_atom": 129, "magnetic_order": "antiferromagnetic"}, "notes_on_the_results": {"notes": ["Part of Np 6d lies far down, among the s bands, which pull its lower mark down to −12.8 eV, and can pull its centre too, which comes out at −4.16 eV, so neither is given as a value.", "Part of Ge 4p lies far down, among the s bands, which pull its lower mark down to −11.8 eV, and can pull its centre too, which comes out at −4.47 eV, so neither is given as a value.", "The rest of the states lies in shells that aren't named, such as most elements' outer s, or in no orbital, as between the atoms. At the valence-band top it is so large that the named shells are a poor description. Most metals' empty p shells aren't projected on, so their neighbours' counts and shares take in part of that weight.", "The remaining notes are on the crystal's structure and ground state.", "The crystal's relaxation moved far from the starting structure.", "The crystal's strongest bonds, judged by their lengths, formed layers before its relaxation, and now form a three-dimensional network.", "The spins lie 7.6 Å or more apart and hardly couple, so they would be paramagnetic at all but the lowest temperatures.", "The ground state's band edges weren't searched for again with spin–orbit coupling, so its gap with that may be too wide."]}, "run_times": {"this_property": ["Our DFT code, r²SCAN+rVV10 single point with density of states (18 atoms, 48 k-points, 280-point k-mesh for the density of states, spin-polarised): 20 min on 16 vCPUs (Intel Xeon)."]}}